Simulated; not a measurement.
{"formula": "Ba3Al10TiO20", "space_group": "C2/m", "property": "dielectric response", "method": {"name": "r²SCAN perturbation theory, at 0 K", "program": "dft", "known_error": "In our tests against measurements, in r²SCAN, electronic permittivities under 5, in transition metals' compounds, were typically 10% off (4 crystals), and static ones under 20 were 4% off (85, mostly measured at room temperature)."}, "notes": ["The indices and the reflectance, at normal incidence, hold well below the gap and above the vibrations, and the polarisability is by Clausius and Mossotti's relation. A single permittivity is a mean over directions, and the single index and the reflectance follow from the mean electronic permittivity. The principal indices are listed lowest first, and the birefringence is their spread.", "Tensors have x along a and y in the plane of a and b, and a Born tensor is that of the atom at its site's listed position, with a row for each direction of the field. An element's sites are numbered in the structure's order.", "The listed frequencies are harmonic, at Γ and transverse, with each degenerate set given once. Stability away from Γ wasn't calculated.", "The remaining notes are on the crystal's structure and ground state.", "In a wide-gap oxide of Ti, V, Nb, Ta, Mo or W, the gap in r²SCAN is typically 0 to 15% below the measured edge of absorption, by our tests."], "structure": {"cell": {"a": 15.604, "b": 11.39, "c": 4.982, "beta": 107.88}, "sites": [["Ba", "2a", 0, 0, 0], ["Ba", "4i", 0.2785, 0, 0.2514], ["Al", "4h", 0, 0.3637, 0.5], ["Al", "8j", 0.1366, 0.2863, 0.1637], ["Al", "8j", 0.1466, 0.1396, 0.6589], ["Ti", "2b", 0, 0.5, 0], ["O", "4i", 0.1061, 0, 0.5339], ["O", "4i", 0.4372, 0, 0.6066], ["O", "8j", 0.071, 0.3769, 0.8875], ["O", "8j", 0.0849, 0.2552, 0.4328], ["O", "8j", 0.1387, 0.1509, 0.0015], ["O", "8j", 0.2392, 0.3563, 0.3111]], "relaxed_in": "r²SCAN", "starting_structure": "a calculated one from the Materials Project"}, "values": {"static_permittivity": 11.5, "electronic_permittivity": 3.15, "ionic_permittivity": 8.34, "refractive_index": 1.78, "principal_refractive_indices": [1.754, 1.762, 1.809], "birefringence": 0.055, "reflectance_below_the_gap": 0.078, "electronic_polarisability_Å3_per_formula_unit": 42.0, "static_permittivity_tensor": [[11.1, 0, -2.9], [0, 10.6, 0], [-2.9, 0, 12.8]], "electronic_permittivity_tensor": [[3.11, 0, -0.01], [0, 3.08, 0], [-0.01, 0, 3.27]], "born_charges_e": [{"site": "Ba1", "mean": 2.75, "tensor": [[2.98, 0, 0.22], [0, 2.5, 0], [0.24, 0, 2.76]]}, {"site": "Ba2", "mean": 2.75, "tensor": [[3.0, 0, 0.15], [0, 2.35, 0], [0.25, 0, 2.89]]}, {"site": "Al1", "mean": 2.96, "tensor": [[2.67, 0, -0.46], [0, 2.85, 0], [-0.46, 0, 3.35]]}, {"site": "Al2", "mean": 2.66, "tensor": [[2.59, -0.22, 0.27], [-0.22, 2.83, -0.22], [0.07, -0.06, 2.55]]}, {"site": "Al3", "mean": 2.65, "tensor": [[2.57, -0.12, -0.05], [-0.14, 2.74, -0.08], [-0.03, -0.06, 2.64]]}, {"site": "Ti", "mean": 4.89, "tensor": [[4.2, 0, -0.58], [0, 4.43, 0], [-0.3, 0, 6.05]]}, {"site": "O1", "mean": -1.95, "tensor": [[-1.58, 0, -0.14], [0, -2.28, 0], [-0.12, 0, -1.97]]}, {"site": "O2", "mean": -2.3, "tensor": [[-1.77, 0, -0.31], [0, -1.63, 0], [-0.16, 0, -3.5]]}, {"site": "O3", "mean": -2.11, "tensor": [[-2.06, 0.77, 0.07], [0.72, -2.14, -0.04], [0.07, -0.02, -2.13]]}, {"site": "O4", "mean": -1.91, "tensor": [[-1.87, 0.41, 0.22], [0.43, -2.01, 0.27], [0.15, 0.34, -1.86]]}, {"site": "O5", "mean": -1.99, "tensor": [[-1.81, 0.2, 0.13], [0.12, -2.14, -0.16], [0.14, -0.16, -2.03]]}, {"site": "O6", "mean": -1.93, "tensor": [[-2.37, -0.15, -0.18], [-0.05, -1.65, -0.06], [-0.13, -0.11, -1.76]]}], "infrared_active_frequencies_cm-1": [68, 81, 89, 105, 109, 135, 148, 157, 162, 191, 204, 209, 236, 257, 271, 275, 280, 289, 306, 306, 325, 341, 350, 365, 372, 376, 421, 427, 441, 457, 472, 486, 522, 532, 554, 576, 583, 591, 611, 634, 674, 699, 711, 728, 738, 762, 828, 839, 854, 935, 942], "permittivity_that_each_adds": [0.03, 0.6, 1.31, 1.01, 0.03, 0.52, 0.09, 0.38, 0.07, 0.03, 0.09, 0.11, 0.03, 0.01, 0.35, 0.59, 0.01, 0.02, 0.09, 0.06, 0.14, 0.17, 0.08, 0.26, 0.07, 0.02, 0.01, 0.1, 0.15, 0.02, 0.26, 0.18, 0.02, 0.0, 0.12, 0.12, 0.14, 0.05, 0.37, 0.07, 0.04, 0.03, 0.0, 0.06, 0.09, 0.05, 0.1, 0.0, 0.06, 0.07, 0.0], "other_optical_frequencies_cm-1": [74, 81, 121, 154, 170, 174, 185, 198, 218, 221, 227, 244, 273, 279, 280, 299, 319, 337, 349, 364, 377, 400, 401, 427, 438, 441, 471, 479, 518, 523, 527, 553, 567, 631, 642, 666, 668, 672, 690, 716, 729, 758, 822, 826, 846, 855, 890, 911], "highest_polar_longitudinal_frequency_cm-1": 986}, "ground_state": {"method": "r²SCAN", "program": "dft", "energy_above_hull_meV_per_atom": 9, "magnetic_order": "none"}, "notes_on_the_results": {"notes": ["Of the 8.34 that the ions add to the mean permittivity, 1.31 comes from the vibration at 89 cm⁻¹ (kinetic energy 66% Ba, 21% O and 10% Al) and 1.01 from that at 105 cm⁻¹ (56% Ba, 28% O and 12% Al). The lowest vibration that adds 0.1 or more is at 81 cm⁻¹ (90% Ba), and adds 0.60. The polar vibrations' mean frequency, weighted by what each adds and taken over inverse squares, is 138 cm⁻¹.", "The lowest optical vibration's kinetic energy is 87% Ba, and the highest one's 76% O and 23% Al.", "The structure's symmetry forbids piezoelectricity."]}, "run_times": {"this_property": ["r²SCAN DFPT Γ-point phonons, permittivity and Born charges with their ground state (34 atoms, 24 k-points, further k-points of its own for the field's response): 2.3 min on 16 vCPUs (Intel Xeon)."]}}